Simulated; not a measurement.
{"formula": "Fe3Co5", "space_group": "I4mm", "property": "Bader charges", "method": {"name": "r²SCAN, with Bader's analysis of the density", "program": "our DFT code", "known_error": "In our tests on over 100 crystals, our DFT code's and VASP's mean charges of an element differed by 0.01 e in the median, and by about 0.3 e at most, in perchlorates, where our DFT code's match a calculation with all the electrons."}, "notes": ["Sites are numbered by element in the order of the structure's list, and are given only where an element's atoms differ by 0.05 e or more.", "A Bader charge is not an oxidation state: in a salt it's usually smaller, and in an alloy it also counts how the atoms share the space.", "Our own script averages the atoms' charges, and gives any maximum of the density on a bond between two like atoms of a non-metal or metalloid to those atoms.", "Electrons between the atoms, as in an electride, count as an atom's unless the density has a maximum there.", "The remaining notes are on the crystal's structure and ground state.", "r²SCAN puts the magnetic metals Cr, Fe and Co too low in energy beside many of their compounds, so one that has been made can seem unstable, most of all where that element is among its competing phases.", "r²SCAN can give a metal moments that are too large, or that the real one lacks, and can choose the wrong order."], "caution": "The crystal's structure or ground state is in some doubt; see the notes after the results.", "values": {"mean_charges_e": {"Fe": 0.18, "Co": -0.11}, "charges_of_unlike_sites_e": {"Fe1": 0.13, "Fe2": 0.2, "Co1": -0.13, "Co2": -0.13, "Co3": -0.13, "Co4": -0.07}, "mean_basin_volumes_Å3": {"Fe": 11.0, "Co": 11.4}}, "structure": {"cell": {"a": 3.983, "c": 11.387}, "sites": [["Fe", "2a", 0, 0, 0], ["Fe", "4b", 0, 0.5, 0.1323], ["Co", "2a", 0, 0, 0.2558], ["Co", "2a", 0, 0, 0.5048], ["Co", "2a", 0, 0, 0.7541], ["Co", "4b", 0, 0.5, 0.3813]], "relaxed_in": "r²SCAN", "starting_structure": "a calculated one from the Alexandria database"}, "ground_state": {"method": "r²SCAN", "program": "our DFT code", "energy_above_hull_meV_per_atom": 58, "magnetic_order": "ferromagnetic"}, "notes_on_the_results": {"notes": ["The remaining notes are on the crystal's structure and ground state.", "Another structure of this formula, one from Alexandria in space group Cmmm, lies 44 meV per atom below the crystal."]}, "run_times": {"this_property": ["Our DFT code, r²SCAN single point with Bader charges (8 atoms, 972 k-points, spin-polarised): 3.2 min on 4 vCPUs (Intel Xeon)."]}}